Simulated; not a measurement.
{"material": "amorphous SiO₂/largely crystalline HfO₂ with an oxide layer of 75% Ca and 25% Zr", "family": "dipole layers between amorphous silica and largely crystalline hafnia", "design": {"dopant": "Ca", "codopant": "Zr", "share": 25}, "added_cations_1e14_per_cm2": {"Ca": 5.44, "Zr": 1.81}, "method": "Learned potentials made this structure. NEP89 quenched the two films, and PET-MAD relaxed them, and then, with every mass set to 25 u, melted the middle of the stack at 5000 K, held it at 3200 K for 4.5 ps, cooled it to 1400 K in 9 ps and then to 100 K, and relaxed it. r²SCAN at 500 eV (PAW, Γ point, dipole correction) then relaxed it for up to 12 steps, towards 0.12 eV/Å. Atoms tagged 0 stayed where the potentials put them, and those tagged 2 moved as one body. The undoped stacks' and crystalline oxides' values were calculated beforehand in the DFT code, with the same PAW files. A threshold shift is the vacuum step of a blank, which is the same stack with a layer of HfO₂, less this stack's.", "check_against_measurements": "This method missed its check: for six elements, differences between mean shifts were 0.32 V off, where 0.25 was allowed and predicting no change gives 0.44. That supports a large change's direction, and not its size. The other quantities are unchecked. No measured shift was compared for Ca. No measured shift was compared for Zr.", "limits": "There is no silicon channel, gate metal or fixed charge, and the layer was put at the interface by hand. The potentials have no explicit long-range electrostatics. PET-MAD's energies favour large dipoles more than r²SCAN's do, so it probably exaggerates differences between layers. The slab's free faces can set its gap. The melt's height is fixed by an assumed volume for each oxide, which the added thickness mostly repeats.", "note": "This is one small glass. Its step scatters from glass to glass by 0.6 to 1.2 V, depending on the layer, so only the mean of many is a prediction. A state's shares are as the DFT code divides it among the atoms, and another division would give other shares.", "zero_of_the_shifts": "The blank only adds HfO₂ to HfO₂, which should shift nothing, yet its vacuum step lies 0.26 ± 0.05 V from that of the stack with no layer, for an unknown cause. So the zero of these shifts is unsure by about that much, and those from the blank were mostly more negative than the measured ones.", "threshold_shift_of_all_cells_V": {"mean": -0.646, "standard_error": 0.07, "cells": 127, "mean_from_the_stack_with_no_layer": -0.382}, "r2SCAN": {"vacuum_step_hafnia_less_silica_eV": -2.344, "slab_gap_eV": 2.839, "highest_filled_state_shares": {"O": 0.95, "Si": 0.03, "Hf": 0.0, "Ca": 0.02, "Zr": 0.0}, "lowest_empty_state_shares": {"O": 0.42, "Si": 0.0, "Hf": 0.57, "Ca": 0.01, "Zr": 0.01}, "threshold_shift_V": 0.416, "largest_force_left_eV_per_angstrom": 0.106, "dopants": {"Ca": {"effective_coordination_number": 4.51, "oxygen_bond_angstrom": 2.32, "share_of_its_oxygens_on_Si": 0.59, "share_of_its_oxygens_on_Hf": 0.5}, "Zr": {"effective_coordination_number": 5.24, "oxygen_bond_angstrom": 2.105, "share_of_its_oxygens_on_Si": 0.17, "share_of_its_oxygens_on_Hf": 0.92}}, "Si_O_Si_bridges": 43, "oxygens_on_one_Si": 10, "O_O_bonds": 0}, "structure_from_the_learned_potentials": {"cell_angstrom": [10.5, 10.5, 29.0], "elements": "O O O O Si O O Si Si Si O O Si O O O O Si Si O O O O O Si Si O Si O O O O O Si Si Si O Si Si Si Si O O O O O O Si O O O O O O O O O O Si Si Si O O Si O O Si O O O Si O O O O O Hf O O Hf O O O O Hf O O O O O O O Hf O Hf O Hf O O Hf O O Hf Hf Hf Hf O Hf Hf O O Hf O O Hf O O O O O O Hf Hf O Hf O O O O O Hf Hf Hf O O Hf O Hf O O Hf O O O O Ca Ca Ca O O Zr O Ca Ca O O O O O O Zr Ca", "tags": "101101000001100010010001011001010111111110001101100101011110111010010001211112222122122111112211122211121112211212122121211121121212222212211222111111111111111111", "positions_angstrom": [[1.13, 5.923, 10.995], [8.428, 9.501, 7.614], [1.305, 2.657, 9.74], [1.089, 5.397, 13.523], [6.46, 1.243, 6.138], [7.907, 6.524, 11.651], [7.334, 5.438, 5.855], [0.918, 10.482, 6.652], [5.293, 10.36, 8.382], [8.407, 6.592, 6.313], [3.147, 2.494, 6.221], [9.405, 4.486, 12.391], [7.679, 8.18, 11.51], [2.041, 4.934, 6.191], [6.105, 4.55, 8.104], [6.341, 0.931, 7.73], [4.772, 10.262, 9.976], [0.314, 2.493, 8.464], [7.405, 8.448, 8.31], [2.117, 9.563, 10.237], [0.814, 1.424, 7.374], [8.409, 8.034, 5.483], [5.873, 8.886, 7.921], [3.183, 3.862, 11.364], [0.693, 5.272, 7.059], [3.552, 10.106, 14.046], [6.214, 2.205, 12.313], [3.574, 0.929, 6.266], [9.287, 2.164, 8.858], [5.332, 2.754, 9.856], [3.861, 0.274, 7.742], [3.632, 9.688, 12.421], [2.281, 0.068, 5.754], [0.699, 9.36, 9.437], [1.57, 6.591, 12.42], [0.249, 4.003, 13.149], [5.189, 5.092, 12.844], [0.316, 6.372, 9.688], [9.092, 1.217, 10.261], [8.544, 5.122, 11.13], [3.419, 10.307, 10.91], [7.872, 6.982, 7.805], [10.147, 10.115, 5.703], [5.003, 0.852, 5.468], [6.288, 8.614, 12.184], [0.033, 7.95, 9.827], [0.218, 3.897, 7.723], [6.642, 2.53, 10.82], [2.919, 1.307, 11.238], [9.927, 5.966, 6.288], [1.153, 6.205, 8.286], [4.782, 5.366, 10.206], [7.592, 0.254, 5.477], [1.097, 8.01, 12.848], [3.555, 4.084, 8.231], [7.437, 1.2, 10.253], [3.205, 6.427, 12.199], [7.495, 3.946, 10.754], [2.121, 2.69, 11.131], [6.264, 4.364, 6.473], [4.114, 5.138, 11.674], [10.119, 10.454, 9.904], [9.462, 5.473, 9.821], [4.898, 4.13, 9.145], [9.463, 1.458, 11.787], [6.743, 2.852, 6.023], [3.355, 4.049, 6.606], [1.131, 2.902, 12.387], [0.94, 9.397, 7.856], [4.732, 4.597, 5.917], [8.635, 9.6, 6.005], [7.587, 8.492, 9.898], [4.575, 9.519, 21.717], [0.506, 5.854, 18.053], [2.763, 8.969, 18.027], [5.823, 4.411, 19.419], [9.618, 2.506, 19.075], [7.344, 0.773, 23.477], [2.046, 9.518, 21.511], [0.804, 2.52, 23.099], [7.343, 7.775, 23.488], [8.258, 4.501, 15.452], [7.343, 4.268, 23.483], [4.9, 4.274, 23.525], [4.299, 7.81, 16.523], [4.9, 7.768, 23.528], [4.579, 2.522, 21.712], [0.798, 7.904, 19.481], [6.131, 8.294, 19.496], [8.603, 3.941, 19.935], [2.895, 4.332, 19.508], [3.597, 7.648, 19.944], [6.048, 2.52, 23.105], [9.822, 9.519, 21.72], [7.197, 5.976, 16.347], [0.749, 1.401, 19.539], [6.562, 2.479, 19.453], [4.901, 0.772, 23.528], [7.294, 6.028, 21.528], [6.047, 9.519, 23.109], [8.73, 9.122, 12.272], [3.539, 8.63, 14.838], [8.804, 2.544, 15.909], [0.798, 6.02, 23.101], [2.596, 2.284, 18.828], [1.221, 9.87, 19.016], [10.063, 0.986, 15.577], [3.46, 7.77, 21.996], [6.043, 6.021, 23.109], [3.145, 6.217, 17.366], [10.366, 3.028, 17.319], [8.707, 7.772, 22.01], [7.278, 1.717, 15.036], [7.293, 9.521, 21.524], [9.635, 7.288, 18.267], [4.577, 6.022, 21.709], [10.156, 4.274, 23.53], [9.0, 7.096, 16.342], [2.097, 7.773, 23.475], [5.18, 9.412, 17.271], [9.823, 6.023, 21.716], [2.137, 6.343, 19.188], [4.447, 9.436, 19.182], [3.266, 0.542, 19.804], [3.463, 4.271, 21.993], [1.855, 0.779, 17.471], [7.805, 2.318, 17.832], [2.05, 2.522, 21.511], [8.452, 7.691, 19.93], [2.097, 4.267, 23.468], [6.652, 6.312, 19.54], [3.465, 0.77, 21.994], [8.711, 4.272, 22.008], [10.156, 0.771, 23.528], [9.826, 2.524, 21.716], [0.802, 9.518, 23.101], [5.693, 4.282, 16.188], [8.714, 0.771, 22.005], [2.096, 0.768, 23.465], [5.574, 6.401, 17.766], [7.734, 9.632, 19.46], [2.047, 6.026, 21.515], [10.154, 7.768, 23.532], [7.299, 2.526, 21.522], [9.589, 9.453, 18.379], [4.96, 7.416, 13.291], [5.614, 1.072, 16.429], [6.355, 3.625, 13.986], [2.218, 0.504, 14.4], [4.906, 0.353, 14.46], [4.441, 4.484, 17.668], [0.049, 3.374, 14.653], [0.077, 5.378, 15.859], [0.133, 10.058, 12.673], [2.73, 3.178, 16.951], [6.092, 0.415, 19.306], [5.843, 7.136, 15.368], [8.039, 5.882, 18.24], [8.518, 0.961, 19.936], [4.723, 2.421, 18.392], [1.344, 1.731, 15.816], [6.976, 0.222, 13.035]]}, "structure_after_r2SCAN": {"cell_angstrom": [10.5, 10.5, 29.0], "elements": "O O O O Si O O Si Si Si O O Si O O O O Si Si O O O O O Si Si O Si O O O O O Si Si Si O Si Si Si Si O O O O O O Si O O O O O O O O O O Si Si Si O O Si O O Si O O O Si O O O O O Hf O O Hf O O O O Hf O O O O O O O Hf O Hf O Hf O O Hf O O Hf Hf Hf Hf O Hf Hf O O Hf O O Hf O O O O O O Hf Hf O Hf O O O O O Hf Hf Hf O O Hf O Hf O O Hf O O O O Ca Ca Ca O O Zr O Ca Ca O O O O O O Zr Ca", "tags": "101101000001100010010001011001010111111110001101100101011110111010010001211112222122122111112211122211121112211212122121211121121212222212211222111111111111111111", "positions_angstrom": [[1.106, 5.907, 10.959], [8.428, 9.501, 7.614], [1.336, 2.624, 9.709], [1.11, 5.333, 13.444], [6.46, 1.243, 6.138], [7.888, 6.478, 11.624], [7.334, 5.438, 5.855], [0.918, 10.482, 6.652], [5.293, 10.36, 8.382], [8.407, 6.592, 6.313], [3.147, 2.494, 6.221], [9.425, 4.446, 12.296], [7.724, 8.143, 11.482], [2.041, 4.934, 6.191], [6.105, 4.55, 8.104], [6.341, 0.931, 7.73], [4.802, 10.254, 9.964], [0.314, 2.493, 8.464], [7.405, 8.448, 8.31], [2.145, 9.509, 10.193], [0.814, 1.424, 7.374], [8.409, 8.034, 5.483], [5.873, 8.886, 7.921], [3.192, 3.813, 11.324], [0.693, 5.272, 7.059], [3.594, 10.012, 13.93], [6.15, 2.131, 12.226], [3.574, 0.929, 6.266], [9.287, 2.164, 8.858], [5.315, 2.725, 9.804], [3.861, 0.274, 7.742], [3.683, 9.572, 12.329], [2.281, 0.068, 5.754], [0.704, 9.352, 9.434], [1.573, 6.565, 12.375], [0.265, 3.953, 13.036], [5.171, 5.043, 12.826], [0.291, 6.376, 9.662], [9.09, 1.203, 10.253], [8.528, 5.092, 11.067], [3.437, 10.251, 10.86], [7.872, 6.982, 7.805], [10.147, 10.115, 5.703], [5.003, 0.852, 5.468], [6.338, 8.623, 12.127], [0.013, 7.951, 9.817], [0.218, 3.897, 7.723], [6.622, 2.482, 10.756], [2.94, 1.242, 11.231], [9.927, 5.966, 6.288], [1.153, 6.205, 8.286], [4.791, 5.358, 10.208], [7.592, 0.254, 5.477], [1.12, 7.977, 12.839], [3.555, 4.084, 8.231], [7.436, 1.16, 10.202], [3.2, 6.382, 12.155], [7.47, 3.907, 10.74], [2.159, 2.624, 11.084], [6.264, 4.364, 6.473], [4.105, 5.09, 11.655], [10.166, 10.476, 9.935], [9.438, 5.47, 9.769], [4.898, 4.13, 9.145], [9.377, 1.435, 11.807], [6.743, 2.852, 6.023], [3.355, 4.049, 6.606], [1.143, 2.824, 12.319], [0.94, 9.397, 7.856], [4.732, 4.597, 5.917], [8.635, 9.6, 6.005], [7.638, 8.486, 9.886], [4.612, 9.418, 21.471], [0.525, 5.718, 17.901], [2.886, 8.892, 17.77], [5.876, 4.309, 19.192], [9.677, 2.387, 18.87], [7.381, 0.672, 23.231], [2.083, 9.416, 21.265], [0.841, 2.418, 22.853], [7.38, 7.674, 23.243], [8.322, 4.411, 15.269], [7.38, 4.167, 23.237], [4.937, 4.172, 23.28], [4.36, 7.715, 16.354], [4.937, 7.666, 23.282], [4.616, 2.42, 21.466], [0.888, 7.836, 19.19], [6.187, 8.186, 19.317], [8.638, 3.834, 19.695], [2.95, 4.221, 19.298], [3.635, 7.549, 19.706], [6.086, 2.419, 22.86], [9.859, 9.418, 21.474], [7.276, 5.906, 16.12], [0.799, 1.263, 19.318], [6.62, 2.397, 19.222], [4.939, 0.671, 23.282], [7.332, 5.927, 21.282], [6.084, 9.418, 22.863], [8.792, 9.041, 12.261], [3.575, 8.54, 14.71], [8.867, 2.446, 15.706], [0.836, 5.919, 22.856], [2.669, 2.19, 18.569], [1.321, 9.795, 18.766], [10.134, 0.892, 15.289], [3.498, 7.668, 21.751], [6.08, 5.919, 22.863], [3.17, 6.103, 17.145], [10.464, 2.869, 17.124], [8.745, 7.67, 21.764], [7.342, 1.626, 14.856], [7.33, 9.42, 21.278], [9.698, 7.219, 18.035], [4.615, 5.92, 21.463], [10.193, 4.172, 23.284], [9.097, 7.003, 16.121], [2.134, 7.672, 23.229], [5.326, 9.277, 17.097], [9.861, 5.922, 21.47], [2.187, 6.222, 18.958], [4.522, 9.34, 18.975], [3.311, 0.436, 19.567], [3.501, 4.17, 21.748], [1.929, 0.694, 17.236], [7.883, 2.204, 17.616], [2.087, 2.421, 21.265], [8.515, 7.604, 19.691], [2.134, 4.165, 23.222], [6.7, 6.208, 19.299], [3.503, 0.669, 21.748], [8.749, 4.171, 21.763], [10.194, 0.67, 23.282], [9.863, 2.422, 21.47], [0.839, 9.416, 22.855], [5.762, 4.206, 15.985], [8.751, 0.67, 21.76], [2.134, 0.666, 23.219], [5.609, 6.304, 17.56], [7.776, 9.533, 19.201], [2.085, 5.925, 21.269], [10.192, 7.667, 23.287], [7.336, 2.424, 21.276], [9.626, 9.366, 18.126], [5.003, 7.386, 13.151], [5.719, 0.936, 16.274], [6.428, 3.572, 13.826], [2.25, 0.404, 14.224], [4.933, 0.268, 14.356], [4.496, 4.388, 17.429], [0.082, 3.31, 14.53], [0.16, 5.285, 15.71], [0.136, 10.035, 12.732], [2.789, 3.108, 16.719], [6.146, 0.326, 19.08], [5.923, 7.079, 15.185], [8.096, 5.808, 18.006], [8.571, 0.843, 19.702], [4.774, 2.323, 18.159], [1.393, 1.665, 15.59], [7.054, 0.198, 12.905]]}, "run_times": ["melt and quench of 2 cells with the learned potential PET-MAD, 64 runs (162 atoms): 1,955 to 5,903 s each on 4 vCPUs (AMD EPYC, Intel Xeon).", "r²SCAN relaxation, 127 runs (162 atoms): 81 to 926 s each on 16 vCPUs (AMD EPYC, Intel Xeon).", "HSE06 single point, 4 runs (162 atoms): 489 to 983 s each on 16 vCPUs (AMD EPYC, Intel Xeon)."]}